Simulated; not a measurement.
{"step": "MoCl2* → MoCl* + Cl*", "face": "Mo(321)", "about": "Part of a network of reactions for the thermal atomic layer deposition of Mo on itself. The slab was cut from the crystal at rev-vdW-DF2's lattice (a = 3.149 Å), and is 8.2 Å thick, with its lowest 45% of atoms held. It has narrow (110) terraces, between close-packed steps. In rev-vdW-DF2's tests of this slab with Cl, CO and an adatom, a finer k-mesh than the energies' moved an energy of adsorption by up to 0.02 eV (0.9%), a wider cell (where the site was the same) by 0.010 eV (0.5%), and more held layers by 0.007 eV (0.4%), where the percentages are of those energies' mean size.", "method": "Plane-wave PAW DFT in our DFT code. rev-vdW-DF2 made the structures and vibrations, from starts that learned potentials proposed, and r²SCAN+rVV10, optB88-vdW and RPBE are single points on those structures. optB88-vdW is close kin to rev-vdW-DF2, so their agreement shows little, and RPBE has no dispersion, so it binds large fragments too weakly. A star marks what is adsorbed. Each fragment is alone in its cell on a clean face, where a film that grows is crowded and rough. Energies are electronic, with no zero-point energy unless they say so. The slab is Mo66, with its lowest 30 atoms held, in a cell of 1.11 nm² by 22.5 Å, with a dipole correction. Its k-mesh is 2×2 shifted for structures and 3×3 for energies, which are extrapolated from a Gaussian smearing of 0.2 eV. Each energy had a search for lower electronic states. rev-vdW-DF2's also tested for a magnet, and the other methods have spin only where it found one. Wavenumbers are with the slab held still, so by the reduced mass the stretch of a bond to one of its atoms is too low, by up to about half where that atom is much the lighter. Reactants and products are each at their lowest found, and apart, from runs that aren't among those timed here. Atoms count as bonded within 1.22 times the sum of their covalent radii plus 0.1 Å, and hollows of different stacking aren't told apart.", "search": "The learned potential PET-MAD began 18 scans and 40 guesses with the bonds half made, and refined the lowest, which it also tried at 24 other places. Another learned potential climbed from 32 copies of the lowest tops. DFT tried 4 of the lowest paths, and a lower one may exist. Moves between sites and conformers are taken to be faster than the step. One calculator jumped between all these structures, which is the likely cause of any warning on its trajectory's energy.", "known_errors": ["Against 15 barriers of small molecules on Ru, Rh, Ir and NiAl, derived from measurements (three are those of functionals that match molecular beams, one of them RPBE), the mean absolute error was 0.41 eV (46% of the mean size) in rev-vdW-DF2, 0.50 (55%) in r²SCAN+rVV10, 0.35 (39%) in optB88-vdW and 0.16 (18%) in RPBE. On average rev-vdW-DF2 put the 7 from the gas 0.56 eV (77%) too low, the 5 splittings on the surface 0.29 eV (31%) too low and the 3 recombinations 0.28 eV (22%) too high. In rev-vdW-DF2, 29 differences between them of over 0.2 eV (0.87 on average) were 58% off, and 86% had the right sign. So rev-vdW-DF2 missed our pass mark (0.2 eV and 25%, with differences under 50% off and 85% right in sign). RPBE met it. Trends between faces are barely tested. No measured case had a halogen, a precursor or a large ligand, or was on Mo or a silicide.", "In all 26 whole reactions that were checked against tabulated enthalpies (of metal halides, carbonyls and RuO₄), all four methods put the way from the gaseous precursor to the film too far uphill, by a mean 1.6 to 1.9 eV a molecule (47% to 57% of the mean size). Their spread doesn't show this error, and how it's shared among the steps is unknown.", "A random 162 steps were searched again on PET-MAD alone, about three times as hard and from another seed. In rev-vdW-DF2 its top was over 0.1 eV lower (about 14% of a typical barrier) in 24, and that much higher in 11. Only 10 of the lower ones were converged saddles that lead to the products, and those were at most 0.5 eV lower.", "As a test of the program alone, VASP made r²SCAN+rVV10 single points on the same structures for 1099 steps of smaller fragments without spin. Its barriers differed from our DFT code's by a mean 0.004 eV (0.6% of their mean size), and by at most 0.03."], "outcome": "The top is a saddle that was converged on DFT's forces, with a negative curvature along its mode. DFT relaxations from its two sides gave the structures before and after it. Those could stop at 0.05 eV/Å, so either may be a shelf and no true minimum.", "top_above_the_reactants_eV": {"rev-vdW-DF2": 0.17, "r²SCAN+rVV10": 0.12, "optB88-vdW": 0.17, "RPBE": 0.14, "range": "0.05 eV, 33% of their mean size (0.05 eV without RPBE)"}, "reaction_energy_eV": {"rev-vdW-DF2": -0.35, "r²SCAN+rVV10": -0.43, "optB88-vdW": -0.35, "RPBE": -0.48, "range": "0.13 eV, 32% of their mean size (0.08 eV without RPBE)", "signs": "agree"}, "rates": {"about": "By transition-state theory, at kT/h over the highest in free energy of the top and the two sides, with no tunnelling, diffusion or count of equivalent paths. Where two fragments meet, a constant is per site, and is to be multiplied by both coverages. The adsorbate's atoms vibrate harmonically on a rigid slab, with imaginary modes and those under 50 cm⁻¹ raised to that, which understates the entropy of what is loosely bound.", "°C": [200, 300, 400], "forward": {"rev-vdW-DF2_zero_point_change_to_the_top_eV": -0.02, "rev-vdW-DF2_prefactor_over_the_top_at_300_°C_per_s": "7.0e+12", "log10_rate_constant_per_s": {"rev-vdW-DF2": [11.2, 11.5, 11.7], "r²SCAN+rVV10": [11.7, 11.9, 12.1], "optB88-vdW": [11.2, 11.5, 11.7], "RPBE": [11.5, 11.7, 11.9], "range": [0.5, 0.4, 0.4], "range_without_RPBE": [0.5, 0.4, 0.4]}}, "backward": {"rev-vdW-DF2_zero_point_change_to_the_top_eV": -0.01, "rev-vdW-DF2_prefactor_over_the_top_at_300_°C_per_s": "5.5e+12", "log10_rate_constant_per_s": {"rev-vdW-DF2": [7.4, 8.3, 9.0], "r²SCAN+rVV10": [7.0, 8.0, 8.7], "optB88-vdW": [7.3, 8.3, 9.0], "RPBE": [6.2, 7.4, 8.2], "range": [1.2, 0.9, 0.8], "range_without_RPBE": [0.4, 0.3, 0.3]}}}, "in_rev-vdW-DF2": {"apart": {"MoCl2*": "Mo to 6 Mo; Cl to 2 Mo; Cl to 1 Mo", "MoCl*": "Mo to 6 Mo; Cl to 2 Mo", "Cl*": "Cl to 2 Mo"}, "along_the_path": {"before": {"eV_against_the_top_on_the_structures_mesh": -0.17, "parting_Mo1–Cl2_Å": 2.45, "bonded": "Mo to 6 Mo; Cl to 1 Mo; Cl to 2 Mo"}, "top": {"eV_against_the_top_on_the_structures_mesh": 0.0, "parting_Mo1–Cl2_Å": 2.72, "bonded": "Mo to 6 Mo; Cl to 1 Mo; Cl to 2 Mo"}, "after": {"eV_against_the_top_on_the_structures_mesh": -0.26, "parting_Mo1–Cl2_Å": 3.69, "bonded": "Mo to 6 Mo; Cl to 3 Mo; Cl to 2 Mo"}}, "at_the_top": {"bonds_to_the_slab_Å": {"Mo1–Mo(s)": [2.41, 2.58, 2.73, 2.88, 3.02, 3.04], "Cl2–Mo(s)": [2.55], "Cl3–Mo(s)": [2.53, 2.58]}, "own_bonds_Å": {"Mo1–Cl2": 2.72, "Mo1–Cl3": 2.63}, "bader_charge_e": -0.99, "bader_charges_e": {"Mo1": 0.27, "Cl2": -0.63, "Cl3": -0.62}, "work_function_eV": {"clean": 4.45, "with_it": 4.57}, "d_band_centre_of_the_bonded_atoms_when_clean_eV": -0.2, "largest_move_of_a_slab_atom_Å": 0.12, "wavenumbers_cm-1": "81i 48 94 106 131 135 205 220 245", "structure_Å": "Mo1 0.00 0.00 0.69; Cl2 0.54 2.42 1.83; Cl3 -1.60 -1.47 2.19; Mo(s) -0.91 -0.01 -1.54; Mo(s) 1.11 -1.89 -1.39; Mo(s) 0.05 2.37 -0.67; Mo(s) 2.09 0.50 -0.72; Mo(s) -2.88 -0.76 0.07; Mo(s) -0.86 -2.68 0.09"}}, "run_times": ["a search for a fragment's poses with the learned potential PET-MAD (69 atoms): 324 s on 16 vCPUs (AMD EPYC).", "a search for a step's saddles with the learned potential PET-MAD (69 atoms): 804 s on 16 vCPUs (AMD EPYC).", "rev-vdW-DF2 search for a saddle and its ends in our DFT code, with the learned potential PET-MAD choosing the steps, 2 runs (69 atoms): 484 to 1,578 s each on 16 vCPUs (AMD EPYC).", "rev-vdW-DF2 relaxation of a slab in our DFT code (66 atoms): 29 s on 16 vCPUs (AMD EPYC).", "rev-vdW-DF2 single point on a slab in our DFT code, with a search for lower electronic states, 3 runs (66 to 69 atoms): 15 to 331 s each on 16 vCPUs (AMD EPYC).", "r²SCAN+rVV10 single point on a slab in our DFT code, with a search for lower electronic states, 2 runs (66 to 69 atoms): 109 to 244 s each on 16 vCPUs (AMD EPYC).", "optB88-vdW single point on a slab in our DFT code, with a search for lower electronic states, 2 runs (66 to 69 atoms): 31 to 75 s each on 16 vCPUs (AMD EPYC).", "RPBE single point on a slab in our DFT code, with a search for lower electronic states, 2 runs (66 to 69 atoms): 29 to 69 s each on 16 vCPUs (AMD EPYC).", "searches for saddles and their ends with a learned potential, and not DFT (69 atoms): 28 s on one shared H100.", "rev-vdW-DF2 force constants of an adsorbate by finite differences in our DFT code (69 atoms): 312 s on 16 vCPUs (AMD EPYC)."]}